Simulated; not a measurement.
{"formula": "Ba8SrIn2", "space_group": "Imm2", "property": "Bader charges", "method": {"name": "r²SCAN, with Bader's analysis of the density", "program": "our DFT code", "known_error": "In our tests on over 100 crystals, our DFT code's and VASP's mean charges of an element differed by 0.01 e in the median, and by about 0.3 e at most, in perchlorates, where our DFT code's match a calculation with all the electrons."}, "notes": ["Sites are numbered by element in the order of the structure's list, and are given only where an element's atoms differ by 0.05 e or more.", "A Bader charge is not an oxidation state: in a salt it's usually smaller, and in an alloy it also counts how the atoms share the space.", "Our own script averages the atoms' charges, and gives any maximum of the density on a bond between two like atoms of a non-metal or metalloid to those atoms."], "caution": "Some of these results are doubtful; see the notes after them.", "values": {"mean_charges_e": null}, "structure": {"cell": {"a": 6.46, "b": 20.634, "c": 8.716}, "sites": [["Ba", "2a", 0, 0, 0], ["Ba", "2b", 0, 0.5, 0.2513], ["Ba", "4d", 0, 0.1763, 0.6483], ["Ba", "4d", 0, 0.2069, 0.101], ["Ba", "4d", 0, 0.3919, 0.7877], ["Sr", "2a", 0, 0, 0.446], ["In", "4d", 0, 0.3345, 0.3942]], "relaxed_in": "r²SCAN", "starting_structure": "a calculated one from the Alexandria database"}, "ground_state": {"method": "r²SCAN", "program": "our DFT code", "energy_above_hull_meV_per_atom": 84, "magnetic_order": "ferromagnetic"}, "notes_on_the_results": {"notes": ["A run for this analysis departs from the ground state's: a moment differs by 0.36 μB. So one of the two isn't converged, or they are in different states. For that reason its figures, which follow, don't count as the crystal's values.", "Bader charges, in e, as each element's mean: Ba +0.69, Sr −0.86 and In −2.25.", "The density has maxima away from the nuclei, whose 0.12 electrons per formula unit belong to no atom.", "Where an element's atoms differ, their charges by site are: Ba1 +0.39, Ba2 +0.74, Ba3 +0.79, Ba4 +0.78 and Ba5 +0.60.", "The atoms' regions have mean volumes, in Å³, of: Ba 45.1, Sr 71.7 and In 73.1.", "The remaining notes are on the crystal's structure and ground state.", "DFT often gives a metal weak moments that the real one lacks, so this one's may not be real."]}, "run_times": {"this_property": ["Our DFT code, r²SCAN single point with Bader charges, 2 runs (11 atoms, 200 k-points, spin-polarised): 5.3 to 13 min each on 16 vCPUs (AMD EPYC)."]}}